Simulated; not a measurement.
{"formula": "CsAuSnS3", "space_group": "C2/m", "property": "Mössbauer parameters", "of": {"nucleus": "197Au"}, "method": {"name": "r²SCAN+rVV10", "program": "dft", "known_error": "Those of linear gold(I) were 11 to 38% too small, and those of square-planar gold(III) up to 1.9 mm/s off, most of all where the measured one is near zero."}, "notes": ["Spin–orbit coupling is left out, which can move the gradients at and beside Au and Sn. In our tests it moved some heavy elements' by next to nothing, and Bi's in Bi₂Se₃ by over half.", "The line was fitted to shifts from −1.47 to +2.45 mm/s, so one outside that range may be further off.", "The remaining notes are on the crystal's structure and ground state.", "The gap in r²SCAN+rVV10 is typically 20 to 30% too narrow, by our tests."], "structure": {"cell": {"a": 13.696, "b": 7.508, "c": 7.73, "beta": 114.17}, "sites": [["Cs", "4i", 0.1599, 0, 0.7631], ["Au", "4g", 0, 0.2204, 0], ["Sn", "4i", 0.4221, 0, 0.6178], ["S", "4i", 0.3827, 0, 0.2772], ["S", "8j", 0.1348, 0.2251, 0.3002]], "relaxed_in": "r²SCAN+rVV10", "starting_structure": "a calculated one from the Alexandria database"}, "values": {"sites": {"Au": {"isomer_shift_mm_per_s": null, "quadrupole_splitting_mm_per_s": -6.21, "Vzz_1e21_V_per_m2": -58.5, "asymmetry": 0.07, "Vzz_axis": "towards a neighbouring S"}}}, "ground_state": {"method": "r²SCAN+rVV10", "program": "dft", "energy_above_hull_meV_per_atom": 23, "magnetic_order": "none"}, "notes_on_the_results": {"notes": ["The parameters are for atoms at rest. Velocities are for the γ ray of 77.3 keV. The splitting has the sign of eQVzz, for the ground level's tabulated quadrupole moment Q of +547 mb (Stone, IAEA, INDC(NDS)-0833, 2021).", "At Au the isomer shift comes out as +3.12 mm/s.", "By Löwdin's projections in the DFT code, Au's d orbitals hold 9.65 electrons, and dxy + dx²−y² − (dxz + dyz)/2 − dz² is +0.25, with z along the axis of Vzz. These counts move charge from anions to cations, so they compare only between sites with like neighbours, and to about 0.03 electron. A positive imbalance makes Vzz more positive, but uneven p orbitals, which aren't counted, often outweigh it.", "The isomer shift is against a source in Pt, from the density at the nucleus by a straight line that is fitted to the measured shifts of 12 sites. It misses those by nearly a fifth of their range, so the shift isn't given as a value."]}, "run_times": {"this_property": ["r²SCAN+rVV10 single point with electric field gradients (12 atoms, 120 k-points): 20 s on 4 vCPUs (Intel Xeon).", "r²SCAN+rVV10 single point (12 atoms, 120 k-points): 24 s on 16 vCPUs (Intel Xeon).", "Together these used 7.7 vCPU-minutes."]}}